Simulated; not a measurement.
{"property": "adsorption energy", "adsorbate": "EtOH", "adsorbate_name": "ethanol", "adsorbate_formula": "C2H6O", "surface": "a free monolayer of WSe₂", "series": ["Adsorption of water and the alcohols, ROH, on a free monolayer of WSe₂, changing the group R", "Adsorption of EtOH on layered materials, changing the material"], "definition": "The energy of the slab with one adsorbate, less those of the relaxed clean slab and the free adsorbate, so that a negative one means binding. It has no zero-point, thermal or spin–orbit term.", "method": "Plane-wave PAW DFT, with a dipole correction and Gaussian smearing of 0.01 eV, extrapolated to none. r²SCAN+rVV10 relaxed the slabs at a cutoff of 570 eV with a shifted 2×2 mesh. rev-vdW-DF2, RPBE-D3, HSE06-D3 and ωB97M-V are self-consistent single points on those structures, at 510 eV (570 for ωB97M-V). D3 is the dftd3 library's, with zero damping for RPBE and Becke–Johnson damping for HSE06. The free adsorbate is in a box, at Γ, relaxed from a conformer that the learned potential OrbMol chose. The DFT code's cutoffs are the middle of a smooth edge, and its single points have its search for lower electronic states. The slab's runs have no spin, and that with the adsorbate was tested for a magnetic state.", "slab": "The sheet has the bulk crystal's lattice, and one atom is held so that it can't drift. Its cell has 32 Se and 16 W, and one adsorbate on one side, which is 0.66 per nm².", "search": "The learned potential PET-MAD with D3 proposed poses from 80 starts and 48 further moves. DFT took a few steps in 10 trials, and went on to relax 4. The search was for the whole molecule, and didn't look for its reactions, whose products may lie much lower. Starts were put in contact, so a barrier may lie between the gas and a structure here.", "known_errors": "Against 9 measured energies of hydrocarbons, N₂ and CO on graphite or graphene, r²SCAN+rVV10 passed our check. It missed them by 0.01 eV on average (3% of their mean), and changes between like cases by 0.02 eV (7%). The other methods' errors in the energies were 6% in rev-vdW-DF2 and 6% in RPBE-D3. No other layered crystal was checked, so this case counts as unchecked. In 76 adsorptions of molecules on silicon and, less often, its oxide and nitride, mostly weak ones, the mean differences from our values corrected to CCSD(T) were 8% (0.05 eV) for r²SCAN+rVV10, 10% for rev-vdW-DF2, 12% for ωB97M-V, 15% for RPBE-D3 and 17% for HSE06-D3. In 70 random cases, two searches that were at least as thorough as this one differed by over 0.05 eV in five (by up to 1.2 eV, or about 50%), and in a sixth only one of them found a minimum with the molecule whole. So a lower structure is missed in a few per cent or more. In 25 cases, 1.3 to 2 times the area moved the energy by 0.02 eV on average (1%), and 0.19 at most. In 27 cases on nine crystalline faces, a slab half as thick again moved it by 0.01 eV on average (1%) and 0.08 at most, but on rutile TiO₂(110) the thickness moved it by up to 0.3 eV (12%).", "adsorption_energy_eV": {"r²SCAN+rVV10": -0.29, "rev-vdW-DF2": -0.26, "RPBE-D3": -0.31, "HSE06-D3": -0.38, "ωB97M-V": -0.33}, "agreement": "The 5 functionals agree on the sign. They span 0.12 eV, or 41% of r²SCAN+rVV10's value.", "in_r²SCAN+rVV10": {"geometry": {"about": "A bond here is a distance within 0.4 Å of the sum of two covalent radii, or 0.3 Å with H.", "binding": "No atom of it is within bonding distance of the surface, and it has no ordinary hydrogen bond.", "pair_that_comes_nearest_to_a_bond_ang": {"adsorbate H to surface Se": 3.05}, "height_of_its_lowest_O_over_the_outermost_Se_ang": 2.97, "largest_move_in_the_slab_but_for_H_ang": {"Se": 0.01}, "shortest_distance_to_its_periodic_images_ang": 9.34}, "parts_of_the_energy_eV": {"straining_the_slab": 0.0, "straining_the_adsorbate": 0.0, "joining_the_two_in_those_shapes": -0.29}, "rVV10's_term_within_the_whole_eV": -0.19, "bader_charges_e": {"net_on_the_adsorbate's_atoms": -0.01}, "dipole_of_the_free_adsorbate_debye": 1.54, "shift_of_the_vacuum_level_on_adsorption_eV": -0.1, "other_relaxed_structures": [{"binding": "No atom of it is within bonding distance of the surface. It donates 1 hydrogen bond.", "energy_from_the_same_zero_eV": -0.28}], "structure": {"about": "In Å, from the slab's nearest atom, with z along the outward normal.", "cell_ang": [[13.2, 0.0, 0.0], [-6.6, 11.431, 0.0], [0.0, 0.0, 24.0]], "adsorbate": ["C 0.14 3.12 3.53", "C 0.13 1.62 3.37", "O -1.19 1.23 2.97", "H -0.59 3.43 4.28", "H -0.13 3.60 2.59", "H 1.13 3.46 3.83", "H 0.86 1.31 2.61", "H 0.40 1.13 4.31", "H -1.19 0.27 2.85"], "nearest_atoms_of_the_slab": ["Se 0.00 0.00 0.00", "Se -1.65 2.86 0.01", "Se 1.65 2.86 0.00", "Se 0.00 5.72 0.01", "Se -3.30 0.01 0.01", "Se 3.30 0.00 0.01", "Se -1.65 -2.85 0.01", "W 0.00 3.81 -1.66", "W 1.65 0.96 -1.66", "W -1.65 0.96 -1.66"]}}, "orbital_levels_from_the_vacuum_eV": {"about": "A thin slab's edges differ from a thick crystal's, and may be those of either face. An empty level within 1.2 eV of the vacuum is left out.", "r²SCAN+rVV10": {"clean_slab_over_the_whole_zone": {"highest_filled": -5.35, "lowest_empty": -3.65}, "free_adsorbate": {"highest_filled": -6.51}, "clean_slab_on_the_mesh": {"highest_filled": -5.4, "lowest_empty": -3.58}, "with_the_adsorbate_on_the_mesh": {"highest_filled": -5.31, "lowest_empty": -3.48, "shares_of_those_on_the_adsorbate": [0.0, 0.0]}}, "HSE06": {"clean_slab_over_the_whole_zone": {"highest_filled": -5.48, "lowest_empty": -3.44}, "free_adsorbate": {"highest_filled": -7.46}, "clean_slab_on_the_mesh": {"highest_filled": -5.54, "lowest_empty": -3.36}, "with_the_adsorbate_on_the_mesh": {"highest_filled": -5.45, "lowest_empty": -3.27, "shares_of_those_on_the_adsorbate": [0.0, 0.0]}}}, "runs_below": "They are those on the slab with its adsorbate, and any that ran out of memory. The references' had like inputs, and are left out with their warnings. The first steps were stopped after six on purpose, which the DFT code can call a failure.", "run_times": ["search for poses with the learned potential PET-MAD-S 1.6.0 and D3 (57 atoms): 757 s on 16 vCPUs (AMD EPYC).", "r²SCAN+rVV10 first steps from several poses in the DFT code, 3 runs (57 atoms): 474 to 963 s each on 8 vCPUs (AMD EPYC).", "r²SCAN+rVV10 relaxation, 4 runs (57 atoms): 78 to 712 s each on 8 vCPUs (AMD EPYC).", "r²SCAN+rVV10 single point, 2 runs (57 atoms): 666 to 683 s each on 16 vCPUs (AMD EPYC).", "rev-vdW-DF2 and RPBE single points (57 atoms): 131 s on 8 vCPUs (AMD EPYC).", "HSE06 single point (57 atoms): 31 s on one H200.", "ωB97M-V single point (57 atoms): 63 s on one H100."]}